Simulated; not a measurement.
{"formula": "Ca2InNbO6", "space_group": "P2_1/c", "property": "permittivity and refractive index", "units": {}, "notes": ["The starting structure is a measured one from the Crystallography Open Database, with 20 atoms in the primitive cell.", "A method without structure_from relaxed the crystal itself. Its time sums all of its runs on this crystal, with any search of magnetic orders. A method with structure_from starts from that ground state, whose runs its time leaves out, and so does one with relaxed_again_from, which then relaxes the crystal by its own method. Runs on elements and free atoms, which many crystals share, are mostly left out too. Machines differ, so like runs' times can differ severalfold. K-points are counted before symmetry."], "notes_on_several_methods": [{"methods": ["B3LYP", "HSE06", "HSE06+D3", "HSEsol", "PBE0", "r²SCAN0", "r²SCANh"], "note": "The force constants come from a coarser k-mesh than usual, and are corrected by the change that r²SCAN shows between the two."}], "caution": "Some of these results are doubtful; see the notes after them.", "calculated": {"the local density approximation": [{"method": "LDA", "program": "our DFT code", "structure_from": "LDA", "calculation": "the dielectric response", "qualified_as": {"refractive index": "of the electrons alone, at long wavelengths", "birefringence": "of the electrons alone, at long wavelengths; in size"}, "values": {"static permittivity": 26.2, "electronic permittivity": 4.81, "refractive index": 2.19, "birefringence": 0.0357}, "details": {"static permittivity": "a mean over directions, with 22.4 along a, 22.5 across it in the plane of a and b, and 33.7 normal to that of the calculated P2_1/c cell", "electronic permittivity": "a mean over directions, with 4.79 along a, 4.88 across it in the plane of a and b, and 4.76 normal to that of the calculated P2_1/c cell", "refractive index": "a mean over directions, with 2.19 along a, 2.21 across it in the plane of a and b, and 2.18 normal to that of the calculated P2_1/c cell"}, "vCPU_hours": 0.46, "longest_run": "Our DFT code, LDA DFPT Γ-point phonons, permittivity and Born charges with their ground state (20 atoms, 36 k-points, 144-point k-mesh for the field's response in a reduced basis): 1.7 min on 16 vCPUs (AMD EPYC)"}], "GGAs": [{"method": "BLYP", "program": "our DFT code", "structure_from": "BLYP", "calculation": "the dielectric response", "qualified_as": {"refractive index": "of the electrons alone, at long wavelengths", "birefringence": "of the electrons alone, at long wavelengths; in size"}, "values": {"static permittivity": 37.5, "electronic permittivity": 4.79, "refractive index": 2.19, "birefringence": 0.0303}, "details": {"static permittivity": "a mean over directions, with 29.1 along a, 29.2 across it in the plane of a and b, and 54.2 normal to that of the calculated P2_1/c cell", "electronic permittivity": "a mean over directions, with 4.78 along a, 4.85 across it in the plane of a and b, and 4.75 normal to that of the calculated P2_1/c cell", "refractive index": "a mean over directions, with 2.19 along a, 2.2 across it in the plane of a and b, and 2.18 normal to that of the calculated P2_1/c cell"}, "vCPU_hours": 0.53, "longest_run": "Our DFT code, BLYP DFPT Γ-point phonons, permittivity and Born charges with their ground state (20 atoms, 36 k-points, 144-point k-mesh for the field's response in a reduced basis): 2.0 min on 16 vCPUs (AMD EPYC)"}, {"method": "PBE", "program": "our DFT code", "structure_from": "PBE", "calculation": "the dielectric response", "qualified_as": {"refractive index": "of the electrons alone, at long wavelengths", "birefringence": "of the electrons alone, at long wavelengths; in size"}, "values": {"static permittivity": 33.3, "electronic permittivity": 4.81, "refractive index": 2.19, "birefringence": 0.0311}, "details": {"static permittivity": "a mean over directions, with 27.3 along a, 27.5 across it in the plane of a and b, and 45.1 normal to that of the calculated P2_1/c cell", "electronic permittivity": "a mean over directions, with 4.79 along a, 4.87 across it in the plane of a and b, and 4.77 normal to that of the calculated P2_1/c cell", "refractive index": "a mean over directions, with 2.19 along a, 2.21 across it in the plane of a and b, and 2.18 normal to that of the calculated P2_1/c cell"}, "vCPU_hours": 0.83, "longest_run": "Our DFT code, PBE DFPT Γ-point phonons, permittivity and Born charges with their ground state (20 atoms, 36 k-points, 144-point k-mesh for the field's response in a reduced basis): 3.1 min on 16 vCPUs (AMD EPYC)"}, {"method": "PBEsol", "program": "our DFT code", "structure_from": "PBEsol", "calculation": "the dielectric response", "qualified_as": {"refractive index": "of the electrons alone, at long wavelengths", "birefringence": "of the electrons alone, at long wavelengths; in size"}, "values": {"static permittivity": 29.0, "electronic permittivity": 4.83, "refractive index": 2.2, "birefringence": 0.0333}, "details": {"static permittivity": "a mean over directions, with 24.5 along a, 24.6 across it in the plane of a and b, and 37.9 normal to that of the calculated P2_1/c cell", "electronic permittivity": "a mean over directions, with 4.81 along a, 4.89 across it in the plane of a and b, and 4.79 normal to that of the calculated P2_1/c cell", "refractive index": "a mean over directions, with 2.19 along a, 2.21 across it in the plane of a and b, and 2.19 normal to that of the calculated P2_1/c cell"}, "vCPU_hours": 0.48, "longest_run": "Our DFT code, PBEsol DFPT Γ-point phonons, permittivity and Born charges with their ground state (20 atoms, 36 k-points, 144-point k-mesh for the field's response in a reduced basis): 1.8 min on 16 vCPUs (AMD EPYC)"}, {"method": "revPBE", "program": "our DFT code", "structure_from": "revPBE", "calculation": "the dielectric response", "qualified_as": {"refractive index": "of the electrons alone, at long wavelengths", "birefringence": "of the electrons alone, at long wavelengths; in size"}, "values": {"static permittivity": 37.5, "electronic permittivity": 4.8, "refractive index": 2.19, "birefringence": 0.0296}, "details": {"static permittivity": "a mean over directions, with 30.1 along a, 30.4 across it in the plane of a and b, and 51.9 normal to that of the calculated P2_1/c cell", "electronic permittivity": "a mean over directions, with 4.79 along a, 4.86 across it in the plane of a and b, and 4.76 normal to that of the calculated P2_1/c cell", "refractive index": "a mean over directions, with 2.19 along a, 2.2 across it in the plane of a and b, and 2.18 normal to that of the calculated P2_1/c cell"}, "vCPU_hours": 0.57, "longest_run": "Our DFT code, revPBE DFPT Γ-point phonons, permittivity and Born charges with their ground state (20 atoms, 36 k-points, 144-point k-mesh for the field's response in a reduced basis): 2.1 min on 16 vCPUs (AMD EPYC)"}, {"method": "RPBE", "program": "our DFT code", "structure_from": "RPBE", "calculation": "the dielectric response", "qualified_as": {"refractive index": "of the electrons alone, at long wavelengths", "birefringence": "of the electrons alone, at long wavelengths; in size"}, "values": {"static permittivity": 39.1, "electronic permittivity": 4.8, "refractive index": 2.19, "birefringence": 0.0292}, "details": {"static permittivity": "a mean over directions, with 31.2 along a, 31.6 across it in the plane of a and b, and 54.4 normal to that of the calculated P2_1/c cell", "electronic permittivity": "a mean over directions, with 4.79 along a, 4.86 across it in the plane of a and b, and 4.76 normal to that of the calculated P2_1/c cell", "refractive index": "a mean over directions, with 2.19 along a, 2.2 across it in the plane of a and b, and 2.18 normal to that of the calculated P2_1/c cell"}, "vCPU_hours": 0.66, "longest_run": "Our DFT code, RPBE DFPT Γ-point phonons, permittivity and Born charges with their ground state (20 atoms, 36 k-points, 144-point k-mesh for the field's response in a reduced basis): 2.5 min on 16 vCPUs (AMD EPYC)"}], "GGAs with dispersion forces": [{"method": "PBE+D3", "program": "our DFT code", "structure_from": "PBE+D3", "calculation": "the dielectric response", "qualified_as": {"refractive index": "of the electrons alone, at long wavelengths", "birefringence": "of the electrons alone, at long wavelengths; in size"}, "values": {"static permittivity": 29.4, "electronic permittivity": 4.79, "refractive index": 2.19, "birefringence": 0.0329}, "details": {"static permittivity": "a mean over directions, with 24.7 along a, 25.2 across it in the plane of a and b, and 38.4 normal to that of the calculated P2_1/c cell", "electronic permittivity": "a mean over directions, with 4.77 along a, 4.85 across it in the plane of a and b, and 4.74 normal to that of the calculated P2_1/c cell", "refractive index": "a mean over directions, with 2.18 along a, 2.2 across it in the plane of a and b, and 2.18 normal to that of the calculated P2_1/c cell"}, "vCPU_hours": 0.5, "longest_run": "Our DFT code, PBE+D3 DFPT Γ-point phonons, permittivity and Born charges with their ground state (20 atoms, 36 k-points, 144-point k-mesh for the field's response in a reduced basis): 1.9 min on 16 vCPUs (AMD EPYC)"}, {"method": "revPBE+D3", "program": "our DFT code", "structure_from": "revPBE+D3", "calculation": "the dielectric response", "qualified_as": {"refractive index": "of the electrons alone, at long wavelengths", "birefringence": "of the electrons alone, at long wavelengths; in size"}, "values": {"static permittivity": 29.1, "electronic permittivity": 4.76, "refractive index": 2.18, "birefringence": 0.0329}, "details": {"static permittivity": "a mean over directions, with 24.6 along a, 25.3 across it in the plane of a and b, and 37.4 normal to that of the calculated P2_1/c cell", "electronic permittivity": "a mean over directions, with 4.74 along a, 4.82 across it in the plane of a and b, and 4.71 normal to that of the calculated P2_1/c cell", "refractive index": "a mean over directions, with 2.18 along a, 2.2 across it in the plane of a and b, and 2.17 normal to that of the calculated P2_1/c cell"}, "vCPU_hours": 0.65, "longest_run": "Our DFT code, revPBE+D3 DFPT Γ-point phonons, permittivity and Born charges with their ground state (20 atoms, 36 k-points, 144-point k-mesh for the field's response in a reduced basis): 2.4 min on 16 vCPUs (AMD EPYC)"}], "meta-GGAs": [{"method": "r²SCAN", "program": "our DFT code", "structure_from": "r²SCAN", "calculation": "the dielectric response", "qualified_as": {"refractive index": "of the electrons alone, at long wavelengths", "birefringence": "of the electrons alone, at long wavelengths; in size"}, "values": {"static permittivity": 26.8, "electronic permittivity": 4.39, "refractive index": 2.09, "birefringence": 0.0271}, "details": {"static permittivity": "a mean over directions, with 22.8 along a, 23 across it in the plane of a and b, and 34.5 normal to that of the calculated P2_1/c cell", "electronic permittivity": "a mean over directions, with 4.38 along a, 4.43 across it in the plane of a and b, and 4.35 normal to that of the calculated P2_1/c cell", "refractive index": "a mean over directions, with 2.09 along a, 2.11 across it in the plane of a and b, and 2.08 normal to that of the calculated P2_1/c cell"}, "vCPU_hours": 1.5, "longest_run": "Our DFT code, r²SCAN DFPT Γ-point phonons, permittivity and Born charges with their ground state (20 atoms, 36 k-points, 144-point k-mesh for the field's response in a reduced basis): 5.7 min on 16 vCPUs (AMD EPYC)"}, {"method": "r²SCAN", "program": "VASP 6.6.1", "structure_from": "r²SCAN", "calculation": "the dielectric response", "qualified_as": {"refractive index": "of the electrons alone, at long wavelengths", "birefringence": "of the electrons alone, at long wavelengths; in size"}, "notes": ["VASP calculated the response to a field from finite fields, and the vibrations at Γ from displacements in r²SCAN, for the crystal as our DFT code relaxed it."], "values": {"static permittivity": 26.7, "electronic permittivity": 4.37, "refractive index": 2.09, "birefringence": 0.0266}, "details": {"static permittivity": "a mean over directions, with 22.8 along a, 23 across it in the plane of a and b, and 34.4 normal to that of the calculated P2_1/c cell", "electronic permittivity": "a mean over directions, with 4.36 along a, 4.42 across it in the plane of a and b, and 4.33 normal to that of the calculated P2_1/c cell", "refractive index": "a mean over directions, with 2.09 along a, 2.1 across it in the plane of a and b, and 2.08 normal to that of the calculated P2_1/c cell"}}, {"method": "r²SCAN", "program": "our DFT code", "structure_from": "r²SCAN+rVV10", "calculation": "the dielectric response", "qualified_as": {"refractive index": "of the electrons alone, at long wavelengths", "birefringence": "of the electrons alone, at long wavelengths; in size"}, "values": {"electronic permittivity": 4.38, "refractive index": 2.09, "birefringence": 0.0281}, "details": {"electronic permittivity": "a mean over directions, with 4.37 along a, 4.43 across it in the plane of a and b, and 4.34 normal to that of the calculated P2_1/c cell", "refractive index": "a mean over directions, with 2.09 along a, 2.11 across it in the plane of a and b, and 2.08 normal to that of the calculated P2_1/c cell"}, "vCPU_hours": 5.1, "longest_run": "Our DFT code, r²SCAN+rVV10 finite-difference Γ-point phonons with their ground state (20 atoms, 36 k-points): 18 min on 16 vCPUs (AMD EPYC)", "time_is_shared_with": ["r²SCAN+rVV10"]}, {"method": "r²SCAN", "program": "our DFT code", "structure_from": "r²SCAN+D4", "calculation": "the dielectric response", "qualified_as": {"refractive index": "of the electrons alone, at long wavelengths", "birefringence": "of the electrons alone, at long wavelengths; in size"}, "values": {"electronic permittivity": 4.38, "refractive index": 2.09, "birefringence": 0.0275}, "details": {"electronic permittivity": "a mean over directions, with 4.37 along a, 4.43 across it in the plane of a and b, and 4.34 normal to that of the calculated P2_1/c cell", "refractive index": "a mean over directions, with 2.09 along a, 2.1 across it in the plane of a and b, and 2.08 normal to that of the calculated P2_1/c cell"}, "vCPU_hours": 2.0, "longest_run": "Our DFT code, r²SCAN+D4 finite-difference Γ-point phonons with their ground state (20 atoms, 36 k-points): 4.9 min on 16 vCPUs (AMD EPYC)", "time_is_shared_with": ["r²SCAN+D4"]}, {"method": "r²SCAN+D3", "program": "our DFT code", "structure_from": "r²SCAN+D3", "calculation": "the dielectric response", "qualified_as": {"refractive index": "of the electrons alone, at long wavelengths", "birefringence": "of the electrons alone, at long wavelengths; in size"}, "values": {"static permittivity": 25.5, "electronic permittivity": 4.38, "refractive index": 2.09, "birefringence": 0.028}, "details": {"static permittivity": "a mean over directions, with 21.9 along a, 22.2 across it in the plane of a and b, and 32.4 normal to that of the calculated P2_1/c cell", "electronic permittivity": "a mean over directions, with 4.37 along a, 4.43 across it in the plane of a and b, and 4.34 normal to that of the calculated P2_1/c cell", "refractive index": "a mean over directions, with 2.09 along a, 2.1 across it in the plane of a and b, and 2.08 normal to that of the calculated P2_1/c cell"}, "vCPU_hours": 2.8, "longest_run": "Our DFT code, r²SCAN+D3 DFPT Γ-point phonons, permittivity and Born charges with their ground state (20 atoms, 36 k-points, 144-point k-mesh for the field's response in a reduced basis): 10 min on 16 vCPUs (Intel Xeon)"}, {"method": "r²SCAN+D4", "program": "our DFT code", "structure_from": "r²SCAN+D4", "calculation": "the dielectric response", "values": {"static permittivity": 26.2}, "details": {"static permittivity": "a mean over directions, with 22.3 along a, 22.5 across it in the plane of a and b, and 33.7 normal to that of the calculated P2_1/c cell"}, "vCPU_hours": 2.0, "longest_run": "Our DFT code, r²SCAN+D4 finite-difference Γ-point phonons with their ground state (20 atoms, 36 k-points): 4.9 min on 16 vCPUs (AMD EPYC)", "time_is_shared_with": ["r²SCAN"]}, {"method": "r²SCAN+rVV10", "program": "our DFT code", "structure_from": "r²SCAN+rVV10", "calculation": "the dielectric response", "values": {"static permittivity": 25.3}, "details": {"static permittivity": "a mean over directions, with 21.8 along a, 22.1 across it in the plane of a and b, and 32.1 normal to that of the calculated P2_1/c cell"}, "vCPU_hours": 5.1, "longest_run": "Our DFT code, r²SCAN+rVV10 finite-difference Γ-point phonons with their ground state (20 atoms, 36 k-points): 18 min on 16 vCPUs (AMD EPYC)", "time_is_shared_with": ["r²SCAN"]}], "hybrid functionals": [{"method": "B3LYP", "program": "our DFT code", "structure_from": "B3LYP", "calculation": "the dielectric response", "qualified_as": {"refractive index": "of the electrons alone, at long wavelengths", "birefringence": "of the electrons alone, at long wavelengths; in size"}, "caution": "Some of these results are doubtful; see the notes after them.", "values": {"static permittivity": 31.6, "electronic permittivity": 4.16, "refractive index": 2.04, "birefringence": 0.0218}, "details": {"static permittivity": "a mean over directions, with 25.4 along a, 25.4 across it in the plane of a and b, and 44 normal to that of the calculated P2_1/c cell", "electronic permittivity": "a mean over directions, with 4.16 along a, 4.2 across it in the plane of a and b, and 4.13 normal to that of the calculated P2_1/c cell", "refractive index": "a mean over directions, with 2.04 along a, 2.05 across it in the plane of a and b, and 2.03 normal to that of the calculated P2_1/c cell"}, "vCPU_hours": 9.8, "longest_run": "Our DFT code, B3LYP DFPT Γ-point phonons with their ground state (20 atoms, 18 k-points): 18 min on 16 vCPUs (AMD EPYC)"}, {"method": "HSE06", "program": "our DFT code", "structure_from": "HSE06", "calculation": "the dielectric response", "qualified_as": {"refractive index": "of the electrons alone, at long wavelengths", "birefringence": "of the electrons alone, at long wavelengths; in size"}, "caution": "Some of these results are doubtful; see the notes after them.", "values": {"static permittivity": 28.5, "electronic permittivity": 4.12, "refractive index": 2.03, "birefringence": 0.021}, "details": {"static permittivity": "a mean over directions, with 23.9 along a, 23.9 across it in the plane of a and b, and 37.8 normal to that of the calculated P2_1/c cell", "electronic permittivity": "a mean over directions, with 4.11 along a, 4.15 across it in the plane of a and b, and 4.09 normal to that of the calculated P2_1/c cell", "refractive index": "a mean over directions, with 2.03 along a, 2.04 across it in the plane of a and b, and 2.02 normal to that of the calculated P2_1/c cell"}, "vCPU_hours": 15, "longest_run": "Our DFT code, HSE06 DFPT Γ-point phonons with their ground state (20 atoms, 18 k-points): 35 min on 16 vCPUs (AMD EPYC)"}, {"method": "HSE06+D3", "program": "our DFT code", "structure_from": "HSE06+D3", "calculation": "the dielectric response", "qualified_as": {"refractive index": "of the electrons alone, at long wavelengths", "birefringence": "of the electrons alone, at long wavelengths; in size"}, "caution": "Some of these results are doubtful; see the notes after them.", "values": {"static permittivity": 24.7, "electronic permittivity": 4.11, "refractive index": 2.03, "birefringence": 0.0236}, "details": {"static permittivity": "a mean over directions, with 21.2 along a, 21.5 across it in the plane of a and b, and 31.5 normal to that of the calculated P2_1/c cell", "electronic permittivity": "a mean over directions, with 4.11 along a, 4.15 across it in the plane of a and b, and 4.08 normal to that of the calculated P2_1/c cell", "refractive index": "a mean over directions, with 2.03 along a, 2.04 across it in the plane of a and b, and 2.02 normal to that of the calculated P2_1/c cell"}, "vCPU_hours": 9.0, "longest_run": "Our DFT code, HSE06+D3 DFPT Γ-point phonons with their ground state (20 atoms, 18 k-points): 19 min on 16 vCPUs (AMD EPYC)"}, {"method": "HSEsol", "program": "our DFT code", "structure_from": "HSEsol", "calculation": "the dielectric response", "qualified_as": {"refractive index": "of the electrons alone, at long wavelengths", "birefringence": "of the electrons alone, at long wavelengths; in size"}, "caution": "Some of these results are doubtful; see the notes after them.", "values": {"static permittivity": 26.1, "electronic permittivity": 4.14, "refractive index": 2.03, "birefringence": 0.022}, "details": {"static permittivity": "a mean over directions, with 22.1 along a, 22.1 across it in the plane of a and b, and 34.2 normal to that of the calculated P2_1/c cell", "electronic permittivity": "a mean over directions, with 4.14 along a, 4.18 across it in the plane of a and b, and 4.11 normal to that of the calculated P2_1/c cell", "refractive index": "a mean over directions, with 2.03 along a, 2.04 across it in the plane of a and b, and 2.03 normal to that of the calculated P2_1/c cell"}, "vCPU_hours": 13, "longest_run": "Our DFT code, HSEsol DFPT Γ-point phonons with their ground state (20 atoms, 18 k-points): 31 min on 16 vCPUs (Intel Xeon)"}, {"method": "PBE0", "program": "our DFT code", "structure_from": "PBE0", "calculation": "the dielectric response", "qualified_as": {"refractive index": "of the electrons alone, at long wavelengths", "birefringence": "of the electrons alone, at long wavelengths; in size"}, "caution": "Some of these results are doubtful; see the notes after them.", "values": {"static permittivity": 28.5, "electronic permittivity": 4.1, "refractive index": 2.02, "birefringence": 0.0207}, "details": {"static permittivity": "a mean over directions, with 23.8 along a, 23.8 across it in the plane of a and b, and 37.8 normal to that of the calculated P2_1/c cell", "electronic permittivity": "a mean over directions, with 4.1 along a, 4.13 across it in the plane of a and b, and 4.07 normal to that of the calculated P2_1/c cell", "refractive index": "a mean over directions, with 2.02 along a, 2.03 across it in the plane of a and b, and 2.02 normal to that of the calculated P2_1/c cell"}, "vCPU_hours": 9.4, "longest_run": "Our DFT code, PBE0 DFPT Γ-point phonons with their ground state (20 atoms, 18 k-points): 23 min on 16 vCPUs (AMD EPYC)"}, {"method": "r²SCAN0", "program": "our DFT code", "structure_from": "r²SCAN0", "calculation": "the dielectric response", "qualified_as": {"refractive index": "of the electrons alone, at long wavelengths", "birefringence": "of the electrons alone, at long wavelengths; in size"}, "caution": "Some of these results are doubtful; see the notes after them.", "values": {"static permittivity": 24.9, "electronic permittivity": 3.92, "refractive index": 1.98, "birefringence": 0.0198}, "details": {"static permittivity": "a mean over directions, with 21.3 along a, 21.3 across it in the plane of a and b, and 32 normal to that of the calculated P2_1/c cell", "electronic permittivity": "a mean over directions, with 3.92 along a, 3.95 across it in the plane of a and b, and 3.89 normal to that of the calculated P2_1/c cell", "refractive index": "a mean over directions, with 1.98 along a, 1.99 across it in the plane of a and b, and 1.97 normal to that of the calculated P2_1/c cell"}, "vCPU_hours": 15, "longest_run": "Our DFT code, r²SCAN0 DFPT Γ-point phonons with their ground state (20 atoms, 18 k-points): 37 min on 16 vCPUs (AMD EPYC)"}, {"method": "r²SCANh", "program": "our DFT code", "structure_from": "r²SCANh", "calculation": "the dielectric response", "qualified_as": {"refractive index": "of the electrons alone, at long wavelengths", "birefringence": "of the electrons alone, at long wavelengths; in size"}, "caution": "Some of these results are doubtful; see the notes after them.", "values": {"static permittivity": 25.9, "electronic permittivity": 4.17, "refractive index": 2.04, "birefringence": 0.0229}, "details": {"static permittivity": "a mean over directions, with 22.2 along a, 22.3 across it in the plane of a and b, and 33.4 normal to that of the calculated P2_1/c cell", "electronic permittivity": "a mean over directions, with 4.16 along a, 4.2 across it in the plane of a and b, and 4.13 normal to that of the calculated P2_1/c cell", "refractive index": "a mean over directions, with 2.04 along a, 2.05 across it in the plane of a and b, and 2.03 normal to that of the calculated P2_1/c cell"}, "vCPU_hours": 11, "longest_run": "Our DFT code, r²SCANh DFPT Γ-point phonons with their ground state (20 atoms, 18 k-points): 21 min on 16 vCPUs (AMD EPYC)"}]}, "notes_on_the_results": {"notes_on_several_methods": [{"methods": ["B3LYP", "HSE06", "HSE06+D3", "HSEsol", "PBE0", "r²SCAN0", "r²SCANh"], "note": "The field's k-mesh was a little too coarse. So the response is corrected by two thirds of the change that r²SCAN shows from that mesh to a converged one, since HSE06's electronic permittivity changed by about that share in our tests."}]}}